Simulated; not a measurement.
{"formula": "Hg3S2Cl2", "space_group": "I2_13", "property": "relaxed structure and formation energy", "method": {"name": "r²SCAN+rVV10", "program": "dft", "known_error": "On compounds with a large volume per atom in our tests, it missed measured formation enthalpies by 0.06 eV per atom and volumes by 1.7% on average. Its competing phases and elements may have used any of our builds. Put on one zero, their energies agreed within 0.13 meV per atom in nine of ten, but about one magnetic run in fifty ended in another state."}, "notes": ["A learned potential took the relaxation's first steps, and DFT finished it. No distortion of lower symmetry was looked for, except any that an order of spins or orbitals brings, so the crystal may be unstable against one.", "The values with spin–orbit coupling rest on a further run, with no atom moved. All the others leave it out.", "The hull is built from a list of measured and predicted phases of these elements, in the same method. Most of those were relaxed by a learned potential and then loosely by DFT, which in a few left the potential's cell as it was.", "The gap in r²SCAN+rVV10 is typically 20 to 30% too narrow, by our tests."], "values": {"formation_energy_eV_per_atom": -0.562, "energy_above_hull_meV_per_atom": 0, "cohesive_energy_eV_per_atom": 2.13, "band_gap_eV": 2.43, "gap_is_direct": true, "least_direct_gap_eV": 2.43, "density_g_per_cm3": 6.85, "volume_Å3_per_atom": 25.53, "magnetic_order": "none", "formation_energy_with_spin_orbit_eV_per_atom": -0.562, "band_gap_with_spin_orbit_eV": 2.39, "least_direct_gap_with_spin_orbit_eV": 2.41, "dimensions_of_bonding": 3, "is_polar": false, "nearest_neighbours_Å": {"Hg–S": 2.42, "Hg–Cl": 2.87}, "neighbours": {"Hg": "2 S at 2.42 Å (165° apart) and 4 Cl (2 at 2.87 and 2 at 3.35 Å)", "S": "3 Hg at 2.42 Å", "Cl": "6 Hg (3 at 2.87 and 3 at 3.35 Å)"}, "shortest_distances_of_other_pairs_Å": {"Hg–Hg": 3.55}, "lowest_mixture_of_other_formulas": [{"formula": "HgS", "space_group": "P3_221", "share_of_atoms": 0.571, "formation_energy_eV_per_atom": -0.242, "structure_is_from": "the Materials Project"}, {"formula": "HgCl2", "space_group": "Pnma", "share_of_atoms": 0.429, "formation_energy_eV_per_atom": -0.845, "structure_is_from": "the Materials Project"}], "energy_above_that_mixture_meV_per_atom": -61}, "measured": ["Measured at an unlisted temperature: a = 8.949 Å (Acta Crystallographica B, 1968; COD 9011080). The relaxed volume is 0.3% smaller. In the measured cell, the relaxed fractional coordinates put every atom within 0.05 Å of its measured place.", "Measured: band gap 2.56 eV (indirect).", "Measured: density 6.89 g/cm³ (corderoite (α), cubic).", "Measured: density 6.8 g/cm³ (single crystal).", "Measured: density 6.827 g/cm³ (corderoite, from X-ray cell).", "Measured: optical gap 3.2 eV.", "Measured: volume 25.52 Å³/atom (diffraction).", "Measured: volume 25.60 Å³/atom (diffraction)."], "structure": {"cell": {"a": 8.941}, "sites": [["Hg", "12b", 0.3032, 0, 0.25], ["S", "8a", 0.2681, 0.2681, 0.2681], ["Cl", "8a", 0.0131, 0.0131, 0.0131]], "relaxed_in": "r²SCAN+rVV10", "before_relaxation": {"source": "a measured one from the Crystallography Open Database", "space_group": "I2_13", "cell": {"a": 8.949}, "sites": [["Hg", "12b", 0.3029, 0, 0.25], ["S", "8a", 0.2709, 0.2709, 0.2709], ["Cl", "8a", 0.0107, 0.0107, 0.0107]]}}, "notes_on_the_results": {"notes": ["Through its 2 S and 4 Cl, Hg shares faces with 4 Hg, edges with 2 Hg, and corners with 8 Hg (Hg–Cl–Hg 117 to 133°).", "The formation energy is relative to solid Hg, orthorhombic S₈ and Cl₂ molecules.", "Only estimates put some other structures of this formula higher, so one may still be lower. They rest on stored DFT results in the DFT code's r²SCAN, shifted by a fit to the scale of the DFT code's r²SCAN+rVV10. Only the shift depends on structures that a learned potential relaxed. The nearest are in space groups C2/m and Imma, and are estimated to lie about 5 and 5 meV per atom higher.", "The relaxed crystal is itself among the listed phases, one from the Materials Project, and the Materials Project or the COD lists a sample in its space group.", "No moments survive from a start with parallel spins.", "The band gap is direct, at Γ."]}, "run_times": {"relaxation_and_ground_state": ["r²SCAN+rVV10 single point, 2 runs (14 atoms, 3×3×3 k-mesh): 6 s and 11 s (spin-polarised) on 4 vCPUs (AMD EPYC 9R14).", "r²SCAN+rVV10 relaxation, 2 runs (14 atoms): 21 s (3×3×3 k-mesh, 7 steps) and 42 s (5×5×5 k-mesh, 2 steps) on 4 vCPUs (Intel Xeon).", "r²SCAN+rVV10 single point with band energies, 2 runs (14 atoms, 3×3×3 k-mesh): 21 s (bands at 21 k-points) and 32 s (bands at 9 k-points) on 4 vCPUs (Intel Xeon).", "r²SCAN+rVV10+SOC single point with band energies (14 atoms, 3×3×3 k-mesh, bands at 9 k-points): 40 s on 4 vCPUs (Intel Xeon 6975P-C).", "Together these used 12 vCPU-minutes."]}}